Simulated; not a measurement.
{"formula": "TaCoAs", "space_group": "P-62m", "property": "relaxed structure and formation energy", "method": {"name": "r²SCAN", "program": "dft", "known_error": "On compounds other than oxides and halides in our tests, it missed measured formation enthalpies by 0.06 eV per atom and volumes by 1.6% on average. Its competing phases and elements may have used any of our builds. Put on one zero, their energies agreed within 0.13 meV per atom in nine of ten, but about one magnetic run in fifty ended in another state."}, "notes": ["A learned potential took the relaxation's first steps, and DFT finished it. No distortion of lower symmetry was looked for, except any that an order of spins or orbitals brings, so the crystal may be unstable against one.", "The values with spin–orbit coupling rest on a further run, with no atom moved. All the others leave it out.", "The hull is built from a list of measured and predicted phases of these elements, in the same method. Most of those were relaxed by a learned potential and then loosely by DFT, which in a few left the potential's cell as it was.", "In our tests the cohesive energies of 22 transition metals missed by 0.4 eV per atom on average, and a compound carries its elements' errors in proportion.", "The states at the Fermi level are averaged over about 0.1 eV.", "A label such as As1 counts that element's sites, in the structure's order.", "The formation energy is relative to bcc Ta, ferromagnetic fcc Co (lower in r²SCAN than its usual form) and black As (not its usual form).", "r²SCAN puts the magnetic metals Cr, Fe and Co too low in energy beside many of their compounds, so one that has been made can seem unstable, most of all where that element is among its competing phases. In our tests, the formation energies of CoSb, Co₂P, Zr₂Co, HfCo₂, FeGe, FeSi and Cr₃Si lay about 0.1 to 0.2 eV per atom above measured ones, but those of Pt's alloys with Cr or Fe (CrPt₃, FePt, FePt₃ and Fe₃Pt) lay about as far below."], "values": {"formation_energy_eV_per_atom": -0.292, "energy_above_hull_meV_per_atom": 146, "cohesive_energy_eV_per_atom": 5.48, "band_gap_eV": 0.0, "states_at_fermi_level_per_eV_per_atom": 0.7, "unenhanced_sommerfeld_coefficient_mJ_per_K2_per_mol_of_atoms": 1.65, "density_g_per_cm3": 12.58, "volume_Å3_per_atom": 13.85, "magnetic_order": "none", "formation_energy_with_spin_orbit_eV_per_atom": -0.291, "band_gap_with_spin_orbit_eV": 0.0, "states_at_fermi_level_with_spin_orbit_per_eV_per_atom": 0.7, "dimensions_of_bonding": 3, "is_polar": false, "nearest_neighbours_Å": {"Co–As": 2.33, "Ta–As": 2.54}, "neighbours": {"Ta": "5 As (1 at 2.54 and 4 at 2.65 Å), 6 Co (2 at 2.77 and 4 at 2.91 Å) and 4 Ta at 3.25 Å", "Co": "4 As (2 at 2.33 and 2 at 2.47 Å), 6 Ta (2 at 2.77 and 4 at 2.91 Å) and 2 Co at 2.80 Å [CoAs₄ tetrahedron, angles 98 to 115°]", "As1": "6 Co at 2.47 Å and 3 Ta at 2.54 Å", "As2": "3 Co at 2.33 Å and 6 Ta at 2.65 Å [AsCo₃Ta₆ tricapped trigonal prism]"}, "lowest_mixture_of_other_formulas": [{"formula": "Ta4Co5As5", "space_group": "I-4", "share_of_atoms": 0.778, "formation_energy_eV_per_atom": -0.443, "structure_is_from": "OQMD"}, {"formula": "TaAs", "space_group": "I4_1md", "share_of_atoms": 0.111, "formation_energy_eV_per_atom": -0.636, "structure_is_from": "the Materials Project"}, {"formula": "TaCo", "space_group": "Pm-3m", "share_of_atoms": 0.111, "formation_energy_eV_per_atom": -0.207, "structure_is_from": "the Materials Project"}], "energy_above_that_mixture_meV_per_atom": 146}, "structure": {"cell": {"a": 6.205, "c": 3.739}, "sites": [["Ta", "3f", 0.4097, 0, 0], ["Co", "3g", 0.739, 0, 0.5], ["As", "1a", 0, 0, 0], ["As", "2d", "1/3", "2/3", 0.5]], "relaxed_in": "r²SCAN", "before_relaxation": {"source": "a calculated one from the Open Quantum Materials Database", "space_group": "P-62m", "cell": {"a": 6.23, "c": 3.776}, "sites": [["Ta", "3f", 0.4113, 0, 0], ["Co", "3g", 0.7413, 0, 0.5], ["As", "1a", 0, 0, 0], ["As", "2d", "1/3", "2/3", 0.5]]}}, "notes_on_the_results": {"notes": ["Through its 5 As, Ta shares edges with 6 Ta and 6 Co, and corners with 10 Ta (Ta–As–Ta 120 to 139°) and 6 Co. Through its 4 As, Co shares edges with 6 Ta and 2 Co, and corners with 6 Ta and 10 Co (Co–As–Co 98 to 142°).", "Another structure of this formula, one from the Materials Project in space group Pnma, lies 81 meV per atom below the crystal. That structure has a formation energy of −0.373 eV per atom and 13.8 Å³ per atom, and is listed with 12 atoms in its primitive cell. On its own mesh of k-points, that structure's gap is zero in r²SCAN (a full calculation may find another magnetic order, and a gap that differs by about 1 eV).", "No lower state came from starting with parallel or opposed spins. The first, coarse run had moments, which died in the relaxation."]}, "run_times": {"relaxation_and_ground_state": ["The learned potential PET-OMat, first guess at the structure, which DFT may not use (9 atoms): 8 s on 4 vCPUs (Intel Xeon).", "r²SCAN single point, 8 runs: from 12 s (9 atoms, 360 k-points, light settings) to 52 s (18 atoms, 180 k-points, spin-polarised, light settings) on 4 vCPUs (Intel Xeon), summing to 3.8 min.", "r²SCAN single point, 3 runs (18 atoms, 180 k-points, spin-polarised, light settings): 19 to 59 s each on 16 vCPUs, summing to 1.8 min.", "r²SCAN relaxation, 2 runs (9 atoms, 360 k-points, spin-polarised): 23 s (6 steps) and 44 s (8 steps) on 16 vCPUs (Intel Xeon).", "r²SCAN single point with band energies (9 atoms, 539 k-points, bands at 180 k-points): 9 s on 16 vCPUs (AMD EPYC).", "r²SCAN single point with density of states (9 atoms, 200 k-points, 1,600-point k-mesh for the density of states): 13 s on 4 vCPUs (AMD EPYC).", "r²SCAN+SOC single point with density of states (9 atoms, 200 k-points, 1,600-point k-mesh for the density of states): 20 s on 16 vCPUs (AMD EPYC).", "Together these used 71 vCPU-minutes."]}}